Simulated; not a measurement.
{"material": "amorphous SiO₂/largely crystalline HfO₂ with an oxide layer of 75% Sc and 25% Sm", "family": "dipole layers between amorphous silica and largely crystalline hafnia", "design": {"dopant": "Sm", "codopant": "Sc", "share": 75}, "added_cations_1e14_per_cm2": {"Sc": 5.44, "Sm": 1.81}, "method": "Learned potentials made this structure. NEP89 quenched the two films, and PET-MAD relaxed them, and then, with every mass set to 25 u, melted the middle of the stack at 5000 K, held it at 3200 K for 4.5 ps, cooled it to 1400 K in 9 ps and then to 100 K, and relaxed it. r²SCAN in our DFT code at 500 eV (PAW, Γ point, dipole correction) then relaxed it for up to 12 steps, towards 0.12 eV/Å. Atoms tagged 0 stayed where the potentials put them, and those tagged 2 moved as one body. The undoped stacks' and crystalline oxides' values were calculated beforehand in our DFT code, with the same PAW files. A threshold shift is the vacuum step of a blank, which is the same stack with a layer of HfO₂, less this stack's. The learned potential is poor for open 4f shells, so it melted Y in place of Sm, and only the DFT relaxation tells the two apart. There Sm is trivalent, with its 4f electrons held in the core, so their levels are left out of the gap.", "check_against_measurements": "This method missed its check: for six elements, differences between mean shifts were 0.32 V off, where 0.25 was allowed and predicting no change gives 0.44. That supports a large change's direction, and not its size. The other quantities are unchecked. Measured with Sc alone, in other stacks: −0.05 V for a whole film of its oxide, with fixed charge taken out (Adachi et al., ECS Transactions 11(4), 157, 2007). No measured shift was compared for Sm.", "limits": "There is no silicon channel, gate metal or fixed charge, and the layer was put at the interface by hand. The potentials have no explicit long-range electrostatics. PET-MAD's energies favour large dipoles more than r²SCAN's do, so it probably exaggerates differences between layers. The slab's free faces can set its gap. The melt's height is fixed by an assumed volume for each oxide, which the added thickness mostly repeats.", "note": "This is one small glass. Its step scatters from glass to glass by 0.6 to 1.2 V, depending on the layer, so only the mean of many is a prediction. A state's shares are as our DFT code divides it among the atoms, and another division would give other shares.", "caution": "Some of these results are doubtful; see the notes after them.", "zero_of_the_shifts": "The blank only adds HfO₂ to HfO₂, which should shift nothing, yet its vacuum step lies 0.26 ± 0.05 V from that of the stack with no layer, for an unknown cause. So the zero of these shifts is unsure by about that much, and those from the blank were mostly more negative than the measured ones. This layer's mean shift is negative from the blank and positive from the stack with no layer, so the calculation doesn't show which way it moves a threshold.", "threshold_shift_of_all_cells_V": {"mean": -0.193, "standard_error": 0.064, "cells": 128, "mean_from_the_stack_with_no_layer": 0.072}, "r2SCAN": {"vacuum_step_hafnia_less_silica_eV": -1.615, "slab_gap_eV": 4.202, "highest_filled_state_shares": {"O": 0.95, "Si": 0.02, "Hf": 0.01, "Sc": 0.01, "Sm": 0.0}, "lowest_empty_state_shares": {"O": 0.38, "Si": 0.0, "Hf": 0.59, "Sc": 0.02, "Sm": 0.0}, "threshold_shift_V": -0.029, "largest_force_left_eV_per_angstrom": 0.399, "dopants": {"Sc": {"effective_coordination_number": 4.35, "oxygen_bond_angstrom": 2.035, "share_of_its_oxygens_on_Si": 0.41, "share_of_its_oxygens_on_Hf": 0.59}, "Sm": {"effective_coordination_number": 5.53, "oxygen_bond_angstrom": 2.322, "share_of_its_oxygens_on_Si": 0.55, "share_of_its_oxygens_on_Hf": 0.36}}, "Si_O_Si_bridges": 43, "oxygens_on_one_Si": 11, "O_O_bonds": 0}, "structure_from_the_learned_potentials": {"cell_angstrom": [10.5, 10.5, 29.0], "elements": "O Si Si O O Si Si O O Si O O Si O O O O O Si O O O O O O O O O Si O O Si O O O Si Si O O O Si O O O Si O O Si O O Si Si Si O Si O O O O Si O O Si Si Si O Si Si O O O O O O Hf O Hf Hf O O O O Hf Hf O Hf O O O O O O Hf Hf O O Hf Hf O O Hf O O Hf Hf O O O O Hf Hf O O Hf O O Hf O O O O O Hf O O Hf O Hf O Hf O O O O Hf O O O Hf O O O O Hf Sc O O O O O Sc Sc O O O O Sm O Sc Sm O Sc O Sc", "tags": "01110100000101101000111101010101000000001111011110100011100101011101100111221122212122111222121122112212222111121121112212121211122222121122112111111111111111111111", "positions_angstrom": [[0.079, 10.281, 7.83], [8.889, 1.809, 11.233], [7.216, 5.578, 10.82], [1.066, 3.6, 9.97], [1.404, 2.57, 7.626], [6.702, 3.12, 9.283], [5.028, 10.358, 7.194], [2.867, 2.865, 5.516], [10.083, 4.404, 7.85], [9.795, 4.608, 6.238], [2.537, 8.238, 8.598], [7.892, 2.579, 10.226], [1.362, 2.436, 6.005], [8.757, 8.35, 11.973], [4.478, 0.304, 11.151], [9.0, 10.304, 5.671], [7.561, 6.968, 10.068], [5.268, 10.115, 8.773], [1.043, 3.939, 8.426], [8.203, 4.44, 5.887], [8.711, 9.132, 9.354], [6.011, 5.908, 11.918], [1.721, 1.169, 11.138], [10.425, 6.424, 13.092], [4.459, 1.349, 6.891], [0.158, 10.34, 12.562], [0.972, 0.906, 5.614], [4.21, 8.187, 10.545], [0.024, 10.211, 6.192], [3.3, 2.922, 11.141], [4.045, 9.175, 6.661], [4.596, 1.93, 11.096], [6.815, 3.069, 7.67], [0.403, 8.743, 5.671], [2.076, 5.134, 8.031], [9.358, 0.05, 8.882], [3.682, 5.298, 8.253], [0.218, 3.483, 5.478], [10.279, 6.094, 5.788], [7.656, 1.917, 5.551], [6.252, 6.496, 13.463], [3.134, 4.834, 14.623], [8.466, 4.96, 11.573], [5.328, 2.423, 12.488], [0.621, 7.326, 6.411], [3.851, 5.627, 9.87], [9.667, 0.84, 10.207], [5.077, 9.544, 10.29], [6.564, 9.286, 10.891], [2.228, 7.192, 6.201], [9.182, 7.45, 13.305], [4.264, 2.882, 6.362], [7.805, 0.562, 6.416], [8.265, 0.832, 7.961], [1.362, 10.135, 11.548], [5.396, 2.285, 9.742], [6.528, 4.672, 9.68], [6.435, 10.212, 6.412], [4.238, 3.925, 7.619], [3.224, 6.871, 10.778], [4.31, 6.599, 7.5], [1.614, 6.885, 10.399], [3.308, 7.849, 7.21], [1.5, 2.799, 11.334], [1.117, 7.972, 9.284], [0.839, 9.284, 10.212], [7.058, 3.302, 6.099], [7.916, 8.445, 10.572], [3.207, 6.457, 12.359], [5.545, 3.432, 5.482], [0.199, 7.421, 7.996], [10.15, 2.634, 11.83], [9.436, 2.238, 17.543], [2.501, 9.342, 12.387], [4.143, 3.879, 21.996], [0.261, 3.882, 23.471], [5.591, 9.243, 19.31], [4.614, 0.472, 16.602], [5.559, 5.634, 21.514], [3.029, 5.629, 21.708], [2.703, 0.378, 23.519], [9.565, 7.062, 19.8], [6.807, 2.128, 23.097], [1.077, 5.638, 19.463], [8.28, 5.629, 21.709], [6.808, 9.128, 23.097], [4.369, 9.072, 17.584], [9.144, 9.861, 17.322], [7.445, 8.675, 19.132], [7.952, 7.377, 23.521], [5.512, 3.882, 23.469], [5.556, 2.132, 21.511], [2.466, 8.423, 17.143], [1.558, 9.126, 23.098], [3.844, 2.098, 17.45], [9.198, 3.895, 19.898], [1.558, 5.628, 23.099], [4.144, 7.379, 21.998], [1.475, 3.691, 19.49], [10.356, 5.379, 18.019], [1.558, 2.128, 23.097], [0.262, 0.382, 23.47], [4.225, 0.423, 19.826], [9.395, 3.879, 21.997], [9.394, 7.38, 21.997], [0.261, 7.383, 23.473], [0.307, 2.133, 21.513], [9.489, 0.435, 19.874], [0.887, 5.519, 15.676], [9.268, 10.383, 13.852], [4.632, 5.637, 19.085], [3.03, 9.128, 21.709], [1.288, 3.037, 16.43], [8.041, 0.796, 16.669], [7.953, 0.378, 23.519], [4.119, 3.858, 19.864], [8.453, 5.493, 18.959], [9.171, 3.883, 14.543], [2.702, 7.376, 23.521], [3.029, 2.131, 21.708], [4.503, 7.538, 19.825], [8.28, 9.13, 21.709], [3.191, 2.097, 19.299], [2.704, 3.878, 23.522], [2.6, 6.248, 18.296], [9.393, 0.38, 21.996], [4.659, 0.109, 14.6], [10.019, 4.135, 16.255], [9.586, 8.515, 14.423], [4.143, 0.38, 21.996], [5.511, 0.383, 23.47], [0.309, 5.633, 21.514], [8.28, 2.13, 21.707], [5.511, 7.382, 23.472], [9.488, 9.066, 19.065], [0.308, 9.132, 21.513], [6.332, 0.276, 17.72], [7.484, 10.476, 14.912], [6.808, 5.628, 23.098], [5.558, 9.132, 21.514], [4.525, 4.916, 17.193], [6.542, 5.724, 18.809], [7.954, 3.878, 23.521], [10.34, 2.223, 19.386], [2.613, 4.595, 16.45], [1.436, 1.223, 18.694], [8.081, 1.12, 12.502], [2.488, 10.322, 16.4], [1.558, 3.921, 12.565], [2.608, 7.793, 15.207], [1.78, 6.271, 14.058], [6.251, 1.2, 13.876], [9.923, 0.966, 15.331], [7.832, 6.676, 13.768], [5.396, 7.823, 13.693], [8.188, 4.738, 17.066], [6.283, 4.281, 16.14], [5.77, 5.177, 14.281], [9.904, 4.409, 12.799], [4.039, 4.414, 12.736], [6.253, 2.12, 15.697], [3.758, 8.898, 13.818], [0.866, 8.572, 18.252], [0.935, 1.107, 16.646]]}, "structure_after_r2SCAN": {"cell_angstrom": [10.5, 10.5, 29.0], "elements": "O Si Si O O Si Si O O Si O O Si O O O O O Si O O O O O O O O O Si O O Si O O O Si Si O O O Si O O O Si O O Si O O Si Si Si O Si O O O O Si O O Si Si Si O Si Si O O O O O O Hf O Hf Hf O O O O Hf Hf O Hf O O O O O O Hf Hf O O Hf Hf O O Hf O O Hf Hf O O O O Hf Hf O O Hf O O Hf O O O O O Hf O O Hf O Hf O Hf O O O O Hf O O O Hf O O O O Hf Sc O O O O O Sc Sc O O O O Sm O Sc Sm O Sc O Sc", "tags": "01110100000101101000111101010101000000001111011110100011100101011101100111221122212122111222121122112212222111121121112212121211122222121122112111111111111111111111", "positions_angstrom": [[0.079, 10.281, 7.83], [8.856, 1.83, 11.203], [7.176, 5.618, 10.777], [0.985, 3.601, 9.961], [1.404, 2.57, 7.626], [6.682, 3.132, 9.272], [5.028, 10.358, 7.194], [2.867, 2.865, 5.516], [10.083, 4.404, 7.85], [9.795, 4.608, 6.238], [2.537, 8.238, 8.598], [7.892, 2.626, 10.194], [1.362, 2.436, 6.005], [8.742, 8.325, 11.927], [4.472, 0.305, 11.153], [9.0, 10.304, 5.671], [7.472, 7.004, 9.996], [5.268, 10.115, 8.773], [1.043, 3.939, 8.426], [8.203, 4.44, 5.887], [8.697, 9.135, 9.331], [6.012, 5.946, 11.92], [1.658, 1.157, 11.128], [10.44, 6.492, 13.098], [4.459, 1.349, 6.891], [0.084, 10.336, 12.574], [0.972, 0.906, 5.614], [4.209, 8.208, 10.527], [0.024, 10.211, 6.192], [3.245, 2.876, 10.992], [4.045, 9.175, 6.661], [4.558, 1.925, 10.997], [6.815, 3.069, 7.67], [0.403, 8.743, 5.671], [2.076, 5.134, 8.031], [9.358, 0.05, 8.882], [3.682, 5.298, 8.253], [0.218, 3.483, 5.478], [10.279, 6.094, 5.788], [7.656, 1.917, 5.551], [6.24, 6.554, 13.466], [3.069, 4.742, 14.515], [8.482, 5.036, 11.462], [5.301, 2.483, 12.35], [0.621, 7.326, 6.411], [3.813, 5.65, 9.892], [9.649, 0.855, 10.198], [5.082, 9.554, 10.284], [6.564, 9.315, 10.892], [2.228, 7.192, 6.201], [9.161, 7.478, 13.292], [4.264, 2.882, 6.362], [7.805, 0.562, 6.416], [8.265, 0.832, 7.961], [1.272, 10.137, 11.538], [5.396, 2.244, 9.666], [6.445, 4.67, 9.694], [6.435, 10.212, 6.412], [4.238, 3.925, 7.619], [3.188, 6.932, 10.769], [4.31, 6.599, 7.5], [1.581, 6.912, 10.396], [3.308, 7.849, 7.21], [1.458, 2.781, 11.294], [1.102, 7.99, 9.272], [0.779, 9.297, 10.185], [7.058, 3.302, 6.099], [7.893, 8.453, 10.539], [3.173, 6.592, 12.37], [5.545, 3.432, 5.482], [0.199, 7.421, 7.996], [10.114, 2.636, 11.829], [9.002, 2.528, 17.421], [2.438, 9.348, 12.322], [3.901, 4.27, 21.776], [0.02, 4.273, 23.25], [5.439, 9.518, 19.104], [4.367, 0.702, 16.454], [5.317, 6.025, 21.293], [2.787, 6.02, 21.488], [2.461, 0.769, 23.298], [9.436, 7.436, 19.606], [6.565, 2.519, 22.876], [0.662, 6.0, 19.229], [8.039, 6.02, 21.488], [6.566, 9.518, 22.876], [4.172, 9.294, 17.434], [8.702, 10.055, 17.212], [7.201, 8.635, 18.922], [7.71, 7.768, 23.3], [5.27, 4.273, 23.248], [5.314, 2.523, 21.29], [2.276, 8.612, 17.055], [1.316, 9.518, 22.877], [3.647, 2.504, 17.212], [9.023, 4.419, 19.638], [1.316, 6.019, 22.878], [3.903, 7.77, 21.777], [1.19, 4.063, 19.09], [9.991, 5.911, 17.695], [1.316, 2.519, 22.876], [0.02, 0.773, 23.249], [3.964, 0.795, 19.6], [9.153, 4.27, 21.776], [9.152, 7.772, 21.776], [0.019, 7.774, 23.252], [0.065, 2.524, 21.292], [9.204, 0.797, 19.665], [0.883, 5.502, 15.634], [9.124, 10.414, 13.813], [4.273, 6.002, 18.954], [2.788, 9.519, 21.488], [0.861, 2.985, 16.371], [7.758, 1.052, 16.489], [7.711, 0.769, 23.298], [3.806, 4.206, 19.677], [8.109, 5.971, 18.63], [9.156, 3.984, 14.386], [2.461, 7.767, 23.3], [2.787, 2.522, 21.487], [4.33, 7.887, 19.661], [8.038, 9.52, 21.488], [2.927, 2.432, 19.1], [2.462, 4.269, 23.301], [2.199, 6.944, 18.404], [9.152, 0.771, 21.775], [4.509, 0.187, 14.504], [9.779, 4.326, 16.15], [9.475, 8.562, 14.425], [3.901, 0.771, 21.775], [5.269, 0.774, 23.249], [0.067, 6.024, 21.293], [8.038, 2.521, 21.486], [5.269, 7.773, 23.251], [9.274, 9.406, 18.902], [0.066, 9.523, 21.292], [6.077, 0.493, 17.633], [7.302, 10.566, 14.788], [6.566, 6.019, 22.877], [5.316, 9.523, 21.293], [3.921, 5.397, 17.099], [6.158, 5.68, 18.494], [7.712, 4.269, 23.3], [10.061, 2.615, 19.163], [2.398, 4.289, 16.239], [1.175, 1.528, 18.648], [8.002, 1.137, 12.426], [2.363, 10.592, 16.278], [1.563, 3.929, 12.48], [2.509, 7.946, 15.149], [1.781, 6.327, 14.079], [6.095, 1.241, 13.752], [9.692, 1.025, 15.289], [7.828, 6.677, 13.742], [5.421, 7.914, 13.652], [7.916, 5.022, 16.846], [5.836, 4.445, 16.314], [5.677, 5.295, 14.304], [9.926, 4.483, 12.67], [4.016, 4.466, 12.573], [6.036, 2.206, 15.578], [3.719, 8.918, 13.727], [0.584, 9.279, 17.874], [0.641, 0.999, 16.665]]}, "notes_on_the_results": {"known_limit": "Where our DFT code holds a lanthanide's 4f shell in the core, it uses pslibrary's PAW files with an added f projector. That projector was set by agreement with VASP, so a repeat in VASP isn't wholly independent. "}, "run_times": ["melt and quench of 2 cells with the learned potential PET-MAD, 64 runs (164 atoms): 2,531 to 5,647 s each on 4 vCPUs (AMD EPYC, Intel Xeon).", "r²SCAN relaxation in our DFT code, 128 runs (164 atoms): 131 to 772 s each on 16 vCPUs (AMD EPYC, Intel Xeon).", "HSE06 single point in our DFT code, 4 runs (164 atoms): 539 to 1,003 s each on 16 vCPUs (AMD EPYC, Intel Xeon)."]}